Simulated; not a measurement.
{"reaction": "YCl2(NiPr2) → YCl2 + NiPr2", "what": "Loss of NiPr2 from dichloro(diisopropylamido)yttrium as a radical, in the gas", "ligands": {"NiPr2": "diisopropylamido"}, "about": "Each species is calculated as one uncharged molecule in vacuum, in its lowest form found, whatever its form in a real solid, liquid or vapour. Molecules are chosen to fill series, and some have never been made.", "series": ["Loss of NiPr2 from MCl2(NiPr2) as a radical, in the gas", "Loss of X from YCl2X as a radical, in the gas", "Loss of NiPr2 from Y(NiPr2)Z2 as a radical, in the gas"], "method": {"program": "The DFT code, in Gaussian basis sets, with all electrons and scalar relativity (X2C).", "structures": "Shapes, conformers and spins were searched with the learned potential OrbMol-v2. The lowest few of each spin were then relaxed in PBE0-D3(BJ), which also gave the harmonic vibrations. That used x2c-TZVPPall on C and H, and the energies' basis on other atoms.", "energies": "Single points on those structures, each with a search for lower electronic states, in x2c-TZVPPall (quadruple zeta from K on) with added diffuse functions, and with no counterpoise correction. Open shells are unrestricted, and so is a singlet where that lowers it. Each species has the spin that is lowest in ωB97M-V, which is the main method. ωB97M(2) is a double hybrid. Its second-order term can fail badly for a partly filled d shell, above all in the first row.", "CCSD(T)": "On restricted Hartree–Fock orbitals, in x2c-TZVPPall, plus MP2's change on going to x2c-QZVPPall with added diffuse functions. Hf to Hg instead have cc-pwCVTZ-PP and cc-pwCVQZ-PP, with core potentials. The valence is correlated, with any shells just under it, and the rest is frozen. It isn't extrapolated to a complete basis.", "thermal_terms": "An ideal gas at 1 bar, of rigid rotors with PBE0-D3(BJ)'s unscaled harmonic vibrations. The entropy of modes under about 100 cm⁻¹ is damped by Grimme's formula. Only one conformer counts, so entropies and free energies of floppy molecules are rough. All the methods share these terms, and the spin–orbit shift.", "charges_and_bond_orders": "Intrinsic charges and spin populations come from the DFT code's own form of intrinsic atomic orbitals, and bond orders are Wiberg–Mayer indices in similar orbitals.", "spin_orbit_coupling": "Its shift is that of self-consistent two-component PBE0, in a triple-zeta basis with spin–orbit core potentials on heavy atoms. A light degenerate radical has its first-order lowering instead, and a free F, Cl or Br atom has its hydride's shift plus that lowering (an atom's from the DFT code's built-in PBE atom)."}, "check_against_measurements": "This reaction counts as unchecked, as the check had too few cases like it. On 30 measured transition metals' bond enthalpies (nearly all to F, Cl or methyl, and none of them to Zr or Hf), ωB97M-V is off by a mean of 18 kJ/mol (4.8%), and passes the marks that were set beforehand.", "check_of_the_search": "Of 139 random reactions that were searched again, with 2.5 times the effort and other random starts, 0 of 263 species and 2 of 32 saddles came out over 4 kJ/mol lower. The largest fall in a barrier was 41 kJ/mol (13%). The reaction enthalpies moved by a mean of 0.1 kJ/mol (0.04%). That leaves out 1 whose repeat hadn't ended.", "products_less_reactants": {"enthalpy_at_298_K_kJ_per_mol": {"ωB97M-V": 385.5, "PBE0-D3(BJ)": 368.2, "r²SCAN-D4": 360.7, "ωB97M(2)": 380.2, "CCSD(T)": 389.2}, "agreement": "The 5 values agree on its sign. They span 29 kJ/mol, or 7% of ωB97M-V's.", "its_parts_kJ_per_mol": {"ωB97M-V electronic energy": 390.9, "spin–orbit shift": 0.0, "PBE0-D3(BJ) zero-point energy": -4.5, "heating to 298 K": -0.9}, "PBE0-D3(BJ)_entropy_at_298_K_J_per_mol_K": 182, "ωB97M-V_Gibbs_energy_at_1_bar_kJ_per_mol": {"298 K": 331, "500 K": 291, "700 K": 252}, "D3(BJ)_dispersion's_part_of_PBE0's_value_kJ_per_mol": 19.7}, "the_broken_bond_in_PBE0-D3(BJ)": {"ligand": "NiPr2", "distances_Å": {"Y–N": 2.109}, "bond_order": 0.89, "relaxed_force_constant_N_per_m": 249, "ligand's_intrinsic_charge_e": -0.27, "ligand's_Bader_charge_e": -0.59, "electronic_energy_to_part_the_unrelaxed_fragments_kJ_per_mol": 395, "their_relaxation_afterwards_kJ_per_mol": {"the rest": -5, "the ligand": -18}}, "ceilings_on_the_rate": {"method": "A rough ceiling, as no path was searched: the equilibrium constant, times the rate at which the two products would rejoin if every collision of hard spheres 5 Å across did so, and at most kT/h. A barrier to rejoining, a change of spin or the need to line up makes the real rate lower, perhaps by powers of ten. It's the forward rate alone, in the high-pressure limit, so a small molecule at a reactor's pressure can be far slower, and a surface far faster. The rates aren't checked against measurements, and an error of 10 kJ/mol changes one 8-fold at 300 °C. The methods share their entropies, whose error can be tenfold too, and isn't in the spread.", "200 °C": {"log10_of_the_rate_per_s": {"ωB97M-V": -23.1, "PBE0-D3(BJ)": -21.2, "r²SCAN-D4": -20.3, "ωB97M(2)": -22.5, "CCSD(T)": -23.5}, "spread_across_methods_in_powers_of_ten": 3.1, "in_ωB97M-V": {"set_by": "the products' parting", "ΔH_kJ_per_mol": 383, "log10_of_the_prefactor_of_exp(−ΔH/RT)_per_s": 19.2}}, "300 °C": {"log10_of_the_rate_per_s": {"ωB97M-V": -15.6, "PBE0-D3(BJ)": -14.0, "r²SCAN-D4": -13.3, "ωB97M(2)": -15.1, "CCSD(T)": -15.9}, "spread_across_methods_in_powers_of_ten": 2.6, "in_ωB97M-V": {"set_by": "the products' parting", "ΔH_kJ_per_mol": 382, "log10_of_the_prefactor_of_exp(−ΔH/RT)_per_s": 19.2}}, "400 °C": {"log10_of_the_rate_per_s": {"ωB97M-V": -10.3, "PBE0-D3(BJ)": -9.0, "r²SCAN-D4": -8.4, "ωB97M(2)": -9.9, "CCSD(T)": -10.6}, "spread_across_methods_in_powers_of_ten": 2.2, "in_ωB97M-V": {"set_by": "the products' parting", "ΔH_kJ_per_mol": 380, "log10_of_the_prefactor_of_exp(−ΔH/RT)_per_s": 19.2}}}, "species": [{"species": "YCl2(NiPr2)", "name": "dichloro(diisopropylamido)yttrium", "formula": "C6H14Cl2NY", "spin": "singlet", "starts_relaxed": {"by the learned potential": 32, "by DFT, until clearly higher": 1}, "in_PBE0-D3(BJ)": {"bonds_to_the_centre": [{"ligand": "Cl", "count": 2, "distances_Å": {"Y–Cl": 2.479}, "bond_order": 0.83, "relaxed_force_constant_N_per_m": 166, "ligand's_intrinsic_charge_e": -0.49}, {"ligand": "NiPr2", "count": 1, "distances_Å": {"Y–N": 2.109}, "bond_order": 0.89, "relaxed_force_constant_N_per_m": 249, "ligand's_intrinsic_charge_e": -0.27}], "angles_degrees": {"Cl–Y–Cl": [128], "Cl–Y–N": [116]}, "centre's_charge_e": {"intrinsic": 1.26, "Bader": 2.12}, "dipole_moment_D": 4.22, "highest_filled_level_eV": -6.31, "orbital_gap_eV": 4.93, "zero_point_energy_kJ_per_mol": 511.8, "entropy_at_298_K_J_per_mol_K": 517, "strongest_harmonic_infrared_bands_[cm⁻¹,km/mol]": [[360, 104], [1219, 80], [1241, 102], [2966, 138], [3122, 85]], "atoms_Å": "Y 0.000 0.000 0.000; Cl -0.511 2.364 -0.543; Cl 2.084 -0.912 0.987; C -0.404 -1.450 -2.521; C -1.587 -2.005 -1.733; C -2.893 -1.730 -2.465; N -1.518 -1.399 -0.427; C -2.479 -1.744 0.589; C -2.477 -3.222 0.954; C -2.136 -0.891 1.807; H -0.341 -1.856 -3.530; H 0.553 -1.701 -2.037; H -0.499 -0.359 -2.648; H -1.453 -3.096 -1.670; H -2.891 -2.187 -3.457; H -3.744 -2.136 -1.916; H -3.045 -0.653 -2.576; H -3.500 -1.471 0.278; H -3.203 -3.433 1.743; H -1.485 -3.525 1.301; H -2.736 -3.841 0.093; H -2.816 -1.054 2.643; H -2.201 0.183 1.573; H -1.133 -1.145 2.188"}}, {"species": "YCl2", "name": "yttrium dichloride", "formula": "Cl2Y", "spin": "doublet", "⟨S²⟩_in_ωB97M-V": 0.75, "starts_relaxed": {"by the learned potential": 8, "by DFT, until clearly higher": 3}, "in_PBE0-D3(BJ)": {"bonds_to_the_centre": [{"ligand": "Cl", "count": 2, "distances_Å": {"Y–Cl": 2.416}, "bond_order": 1.0, "relaxed_force_constant_N_per_m": 193, "ligand's_intrinsic_charge_e": -0.42}], "angles_degrees": {"Cl–Y–Cl": [125]}, "centre's_charge_e": {"intrinsic": 0.84, "Bader": 1.48}, "centre's_intrinsic_spin_population": 1.0, "dipole_moment_D": 3.05, "highest_filled_level_eV": -5.04, "orbital_gap_eV": 2.55, "zero_point_energy_kJ_per_mol": 4.7, "entropy_at_298_K_J_per_mol_K": 309, "strongest_harmonic_infrared_bands_[cm⁻¹,km/mol]": [[350, 23], [376, 106]], "atoms_Å": "Y 0.000 0.000 0.000; Cl 2.415 -0.073 0.029; Cl -1.364 0.538 -1.920"}}, {"species": "NiPr2", "name": "diisopropylaminyl radical", "formula": "C6H14N", "smiles": "CC(C)[N]C(C)C", "spin": "doublet", "⟨S²⟩_in_ωB97M-V": 0.754}], "run_times": ["search over shapes, conformers and spins, with the learned potential OrbMol-v2, 3 runs (3 to 24 atoms): 12 to 242 s each on 4 vCPUs (AMD EPYC).", "PBE0-D3(BJ) relaxations and vibrations, in the DFT code (24 atoms): 264 s on 16 vCPUs (AMD EPYC).", "single points in four functionals, with PBE0's charges and bond orders, in the DFT code (24 atoms): 154 s on 16 vCPUs (AMD EPYC).", "PBE0-D3(BJ) relaxations and vibrations, in the DFT code (3 atoms): 136 s on 4 vCPUs (AMD EPYC).", "single points in four functionals, with PBE0's charges and bond orders, in the DFT code (3 atoms): 52 s on 4 vCPUs (AMD EPYC).", "PBE0-D3(BJ) relaxations and vibrations, in the DFT code (21 atoms): 71 s on 8 vCPUs (AMD EPYC).", "single points in four functionals, with PBE0's charges and bond orders, in the DFT code (21 atoms): 65 s on 8 vCPUs (AMD EPYC).", "PBE0 single points without and with spin–orbit coupling, in the DFT code, 2 runs (21 to 24 atoms): 31 to 93 s each on 8 vCPUs (AMD EPYC).", "CCSD(T) in a triple-zeta basis, and MP2 in a quadruple-zeta one, in the DFT code (24 atoms): 35 s on one H200.", "PBE0 single points without and with spin–orbit coupling, in the DFT code (3 atoms): 21 s on 4 vCPUs (AMD EPYC).", "CCSD(T) in a triple-zeta basis, and MP2 in a quadruple-zeta one, in the DFT code (3 atoms): 43 s on 8 vCPUs (AMD EPYC).", "CCSD(T) in a triple-zeta basis, and MP2 in a quadruple-zeta one, in the DFT code, in which at least one calculation stopped for want of memory (21 atoms): 104 s on 16 vCPUs (AMD EPYC).", "CCSD(T) in a triple-zeta basis, and MP2 in a quadruple-zeta one, in the DFT code (21 atoms): 586 s on 32 vCPUs (AMD EPYC).", "PBE0-D3(BJ) single points of the two unrelaxed fragments, in the DFT code (21 atoms): 28 s on 8 vCPUs (Intel Xeon)."]}